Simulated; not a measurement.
{"formula": "Sr6Y2Al4O15", "space_group": "C2", "property": "spin–orbit splittings at the band edges", "method": {"name": "r²SCAN with spin–orbit coupling", "program": "dft", "known_error": "In our tests on 11 semiconductors with no atom heavier than tellurium, r²SCAN's split-off energies were typically 5% under the measured ones (in Carrier and Wei, arXiv:cond-mat/0403409), while its gaps are usually too narrow, and its spin splittings have had only one test against measurement (Sakano et al., arXiv:1205.3005)."}, "notes": ["The bands, and so the gap, were made self-consistent with spin–orbit coupling, with no atom moved.", "Coordinates of k are in the reciprocal axes of the conventional cell.", "The remaining notes are on the crystal's structure and ground state.", "The gap in r²SCAN is typically 20 to 30% too narrow, by our tests."], "structure": {"cell": {"a": 17.58, "b": 5.733, "c": 7.697, "beta": 90.75}, "sites": [["Sr", "2a", 0, 0, 0], ["Sr", "2b", 0, 0.9351, 0.5], ["Sr", "4c", 0.1591, 0.5644, 0.9671], ["Sr", "4c", 0.1733, 0.5451, 0.5042], ["Y", "4c", 0.157, 0.0404, 0.2463], ["Al", "4c", 0.0131, 0.5004, 0.2267], ["Al", "4c", 0.1907, 0.0521, 0.7561], ["O", "2a", 0, 0.5037, 0], ["O", "4c", 0.0432, 0.2159, 0.272], ["O", "4c", 0.0706, 0.6136, 0.6918], ["O", "4c", 0.0883, 0.7039, 0.2589], ["O", "4c", 0.1371, 0.0324, 0.9481], ["O", "4c", 0.1592, 0.0398, 0.5372], ["O", "4c", 0.2399, 0.3199, 0.7667], ["O", "4c", 0.2393, 0.3293, 0.2269]], "relaxed_in": "r²SCAN", "starting_structure": "a calculated one from the Materials Project"}, "values": {"r²SCAN_gap_without_the_coupling_eV": 4.82, "r²SCAN_gap_with_the_coupling_eV": 4.82, "valence_top_at": "near k = (0.02, 0, 0.49)", "conduction_bottom_at": "Γ", "valence_spin_splitting_meV": 0, "valence_spin_splitting_coefficient_α_eV_Å": "under 0.05", "conduction_spin_splitting_meV": 0, "conduction_spin_splitting_coefficient_α_eV_Å": "under 0.05"}, "ground_state": {"method": "r²SCAN", "program": "dft", "energy_above_hull_meV_per_atom": 0, "magnetic_order": "none"}, "notes_on_the_results": {"notes": ["Without the coupling, neither edge is a threefold level that lies clear of the other bands, so no split-off energy is given.", "Spins at the valence edge: the band's two branches lie within 1 meV of each other. Near the zone-boundary point k = (0, 0, 0.5) they have no splitting that is linear in k, or one with a coefficient under 0.05 eV Å.", "Spins at the conduction edge: the band's two branches lie within 1 meV of each other. Near Γ they have no splitting that is linear in k, or one with a coefficient under 0.05 eV Å."]}, "run_times": {"this_property": ["r²SCAN+SOC single point with band energies (27 atoms, 24 k-points, with a search for the band edges): 13 min on 16 vCPUs (Intel Xeon)."]}}